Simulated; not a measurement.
{"formula": "YAu6In2", "space_group": "C2/m", "property": "Bader charges", "method": {"name": "r²SCAN, with Bader's analysis of the density", "program": "our DFT code", "known_error": "In our tests on over 100 crystals, our DFT code's and VASP's mean charges of an element differed by 0.01 e in the median, and by about 0.3 e at most, in perchlorates, where our DFT code's match a calculation with all the electrons."}, "notes": ["Sites are numbered by element in the order of the structure's list, and are given only where an element's atoms differ by 0.05 e or more.", "A Bader charge is not an oxidation state: in a salt it's usually smaller, and in an alloy it also counts how the atoms share the space.", "Our own script averages the atoms' charges, and gives any maximum of the density on a bond between two like atoms of a non-metal or metalloid to those atoms.", "Electrons between the atoms, as in an electride, count as an atom's unless the density has a maximum there.", "The values leave out spin–orbit coupling."], "structure": {"cell": {"a": 5.215, "b": 15.314, "c": 5.109, "beta": 119.95}, "sites": [["Y", "2a", 0, 0, 0], ["Au", "4i", 0.3405, 0, 0.6718], ["Au", "8j", 0.1638, 0.3307, 0.8294], ["In", "4h", 0, 0.1603, 0.5]], "relaxed_in": "r²SCAN", "starting_structure": "a calculated one from the Alexandria database"}, "values": {"mean_charges_e": {"Y": 1.81, "Au": -0.57, "In": 0.79}, "charges_of_unlike_sites_e": {"Au1": -0.72, "Au2": -0.49}, "mean_basin_volumes_Å3": {"Y": 13.7, "Au": 21.6, "In": 16.8}}, "ground_state": {"method": "r²SCAN", "program": "our DFT code", "energy_above_hull_meV_per_atom": 70, "magnetic_order": "none"}, "run_times": {"this_property": ["Our DFT code, r²SCAN single point with Bader charges (9 atoms, 480 k-points): 23 s on 16 vCPUs (Intel Xeon)."]}}